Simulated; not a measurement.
{"formula": "NaSi2O4(OH)·H2O", "space_group": "Fdd2", "property": "relaxed structure and formation energy", "method": {"name": "r²SCAN", "program": "dft", "known_error": "On oxides and halides in our tests, it missed measured formation enthalpies by 0.07 eV per atom and volumes by 1% on average. Its competing phases and elements may have used any of our builds. Put on one zero, their energies agreed within 0.13 meV per atom in nine of ten, but about one magnetic run in fifty ended in another state."}, "notes": ["The hull is built from a list of measured and predicted phases of these elements, in the same method. Most of those were relaxed by a learned potential and then loosely by DFT, which in a few left the potential's cell as it was.", "The formation energy leaves out zero-point energy, which matters with so much hydrogen.", "A label such as H1 counts that element's sites, in the structure's order.", "Our list of phases has no other structure of this formula, so none was compared.", "The gap in r²SCAN is typically 20 to 30% too narrow, by our tests."], "values": {"formation_energy_eV_per_atom": -2.179, "energy_above_hull_meV_per_atom": 0, "cohesive_energy_eV_per_atom": 5.05, "band_gap_eV": 5.82, "gap_is_direct": false, "least_direct_gap_eV": 5.83, "density_g_per_cm3": 2.29, "volume_Å3_per_atom": 10.76, "magnetic_order": "none", "dimensions_of_bonding": 3, "is_polar": true, "nearest_neighbours_Å": {"H–O": 0.97, "Si–O": 1.58, "Na–O": 2.31}, "neighbours": {"Na": "6 O (5 at 2.31 to 2.48 and 1 at 2.85 Å)", "H1": "1 O at 0.97 Å, facing 1 O at 1.89 Å (O–H···O 170°)", "H2": "1 O at 0.99 Å, facing 1 O at 1.72 Å (O–H···O 167°)", "H3": "1 O at 1.03 Å, facing 1 O at 1.50 Å (O–H···O 174°)", "Si1 and Si2": "4 O at 1.58 to 1.65 Å [SiO₄ tetrahedron, angles 103 to 115°]", "O1": "2 H at 0.97 and 0.99 Å (106° apart) and 2 Na at 2.31 and 2.39 Å (Na–O–Na 98°)", "O2": "2 Si at 1.64 and 1.65 Å (131° apart) and 1 Na at 2.85 Å", "O3": "1 H at 1.50 Å (bonded to another atom), 1 Si at 1.58 Å and 1 Na at 2.34 Å", "O4": "2 Si at 1.62 and 1.63 Å (150° apart)", "O5": "2 Si at 1.63 and 1.65 Å (132° apart) and 1 Na at 2.48 Å", "O6": "1 H at 1.03 Å, 1 Si at 1.61 Å and 1 Na at 2.33 Å"}, "shortest_distances_of_other_pairs_Å": {"Si–Si": 3.0, "Na–Si": 3.22, "Na–Na": 3.54}, "lowest_mixture_of_other_formulas": [{"formula": "Na2SiO2(OH)2·8H2O", "space_group": "Ibca", "share_of_atoms": 0.458, "formation_energy_eV_per_atom": -1.327, "structure_is_from": "the Materials Project"}, {"formula": "SiO2", "space_group": "P3_221", "share_of_atoms": 0.292, "formation_energy_eV_per_atom": -3.021, "structure_is_from": "the Materials Project"}, {"formula": "Na2Si2O5", "space_group": "P2_1/c", "share_of_atoms": 0.25, "formation_energy_eV_per_atom": -2.728, "structure_is_from": "the Materials Project"}], "energy_above_that_mixture_meV_per_atom": -7}, "measured": ["Measured at an unlisted temperature: a = 15.979 Å, b = 18.250 Å and c = 7.169 Å (Soviet Physics Doklady 34, 284, 1989; COD 9012819). The relaxed volume is 1.2% smaller. In the measured cell, the relaxed fractional coordinates put every atom but H within 0.06 Å of its measured place, and every H within 0.19 Å. A measured place of H is often rough, above all where it was found with X-rays, which hardly see H and put it too near the atom that it is bonded to.", "Measured: density 2.21 g/cm³ (grumantite).", "Measured: density 2.264 g/cm³ (grumantite, from X-ray cell).", "Measured: volume 10.89 Å³/atom (diffraction)."], "structure": {"cell": {"a": 15.946, "b": 18.212, "c": 7.114}, "sites": [["Na", "16b", 0.1103, 0.0119, 0], ["H", "16b", 0.0038, 0.38, 0.6066], ["H", "16b", 0.0159, 0.3866, 0.3888], ["H", "16b", 0.0889, 0.4254, 0.1708], ["Si", "16b", 0.0249, 0.1588, 0.5127], ["Si", "16b", 0.1038, 0.2735, 0.7588], ["O", "16b", 0.0087, 0.4154, 0.5055], ["O", "16b", 0.0147, 0.3139, 0.8096], ["O", "16b", 0.0432, 0.3536, 0.1705], ["O", "16b", 0.0785, 0.0861, 0.4555], ["O", "16b", 0.0918, 0.2247, 0.5682], ["O", "16b", 0.1196, 0.4745, 0.1868]], "relaxed_in": "r²SCAN", "before_relaxation": {"source": "a measured one from the Crystallography Open Database", "space_group": "Fdd2", "cell": {"a": 15.979, "b": 18.25, "c": 7.169}, "sites": [["Na", "16b", 0.1118, 0.0115, 0], ["H", "16b", 0.01, 0.38, 0.5968], ["H", "16b", 0.015, 0.388, 0.4168], ["H", "16b", 0.095, 0.429, 0.1668], ["Si", "16b", 0.0259, 0.1593, 0.5149], ["Si", "16b", 0.103, 0.2742, 0.7615], ["O", "16b", 0.0079, 0.4157, 0.5092], ["O", "16b", 0.014, 0.3127, 0.8135], ["O", "16b", 0.0413, 0.3548, 0.1702], ["O", "16b", 0.0809, 0.0882, 0.4579], ["O", "16b", 0.0911, 0.2257, 0.5719], ["O", "16b", 0.1183, 0.4747, 0.1855]]}}, "notes_on_the_results": {"notes": ["DFT reaches this structure both by itself and after a learned potential has taken the relaxation's first steps. No distortion of lower symmetry was looked for, except any that an order of spins or orbitals brings, so the crystal may be unstable against one.", "Through its 6 O, Na shares edges with 1 Na and 1 Si, and corners with 4 Si. Through its 4 O, Si1 shares an edge with 1 Na, and corners with 1 Na and 3 Si (Si–O–Si 131 to 150°). Through its 4 O, Si2 shares corners with 3 Na and 3 Si (Si–O–Si 131 to 150°).", "The formation energy is relative to bcc Na, H₂ molecules, diamond Si and O₂ molecules.", "The relaxed crystal is itself among the listed phases, one from the Materials Project, and the Materials Project or the COD lists a sample in its space group.", "No moments survive from a start with parallel spins.", "The band gap is indirect, from a point near k = (0, 0, 0.38) to Γ. The least direct gap lies at Γ. Here k is in the reciprocal axes of the conventional cell."]}, "run_times": {"relaxation_and_ground_state": ["The learned potential PET-MAD, first guess at the structure, which DFT may not use (48 atoms): 19 s on 4 vCPUs (AMD EPYC).", "r²SCAN single point, 3 runs (48 atoms): from 15 s (81 k-points) to 17 s (24 k-points, spin-polarised) on 16 vCPUs (AMD EPYC), summing to 48 s.", "r²SCAN relaxation, 2 runs (48 atoms, 8 steps): 21 s (3×3×3 k-mesh) and 24 s (24 k-points) on 16 vCPUs (AMD EPYC).", "r²SCAN single point with band energies, 2 runs (48 atoms, 24 k-points): 14 s (bands at 12 k-points) and 28 s (bands at 47 k-points) on 16 vCPUs (AMD EPYC).", "Together these used 37 vCPU-minutes."]}}